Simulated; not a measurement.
{"formula": "SiO2", "space_group": "P6_222", "property": "Raman spectrum", "method": {"name": "harmonic modes at Γ, from force constants, Born charges and Raman tensors by perturbation theory in r²SCAN, with Placzek's formula for a powder's areas at 532 nm and 300 K, off resonance", "program": "The DFT code, with our own scripts for the modes, their symmetries and their areas", "known_error": "In our tests on 40 insulators, half of 110 measured Raman lines were met within 1.4%, and nine in ten within 7%; none of those crystals had an imaginary mode at Γ."}, "notes": ["Strongest means of largest area. Widths aren't calculated, and a narrow line may stand taller.", "Stability away from Γ wasn't calculated.", "The remaining notes are on the crystal's structure and ground state.", "A real form can lie above another if it is made at high pressure or temperature. DFT can also misrank two forms, as r²SCAN puts rutile above anatase, and hcp Co above bcc.", "The gap in r²SCAN is typically 20 to 30% too narrow, by our tests."], "caution": "Some of these results are doubtful; see the notes after them.", "values": {"lines_allowed_by_symmetry": 9, "strongest_line_cm-1": null, "strongest_line_percent_of_area": null, "strongest_line_efficiency_1e-9_per_cm_per_sr": null, "total_efficiency_1e-9_per_cm_per_sr": null, "lines": [{"frequency_cm-1": 75, "symmetry": "E1", "area_percent_of_strongest": null, "kinetic_energy_and_motion": "O 95%"}, {"frequency_cm-1": 245, "symmetry": "E2", "area_percent_of_strongest": null, "kinetic_energy_and_motion": "O 92%"}, {"frequency_cm-1": 396, "symmetry": "E2", "area_percent_of_strongest": null, "kinetic_energy_and_motion": "O 99%"}, {"frequency_cm-1": 411, "symmetry": "E1", "area_percent_of_strongest": null, "kinetic_energy_and_motion": "O 61%, Si 39%"}, {"frequency_cm-1": 440, "symmetry": "A1", "area_percent_of_strongest": null, "kinetic_energy_and_motion": "O 100%"}, {"frequency_cm-1": 678, "symmetry": "E2", "area_percent_of_strongest": null, "kinetic_energy_and_motion": "Si 79%, O 21%"}, {"frequency_cm-1": 782, "symmetry": "E1", "area_percent_of_strongest": null, "kinetic_energy_and_motion": "Si 86%"}, {"frequency_cm-1": 1101, "symmetry": "E1", "area_percent_of_strongest": null, "kinetic_energy_and_motion": "O 77%, Si 23%; stretches Si–O"}, {"frequency_cm-1": 1206, "symmetry": "E2", "area_percent_of_strongest": null, "kinetic_energy_and_motion": "O 87%; stretches Si–O"}], "optical_modes_by_where_symmetry_allows_them": {"Raman": "A1 + 4E2", "infrared": "2A2", "Raman and infrared": "4E1", "neither Raman nor infrared": "3B1 + 2B2"}, "mean_electronic_permittivity": 2.27}, "measured": ["Measured on SiO2 (amorphous): electronic permittivity 2.13 (293 K, square of refractive index).", "Measured on SiO2 (α-quartz, P3121): electronic permittivity 2.4."], "structure": {"cell": {"a": 5.06, "c": 5.54}, "sites": [["Si", "3c", 0.5, 0, 0], ["O", "6j", 0.2083, 0.4166, 0.5]], "relaxed_in": "r²SCAN", "starting_structure": "a measured one from the Crystallography Open Database"}, "ground_state": {"method": "r²SCAN", "program": "dft", "energy_above_hull_meV_per_atom": 10, "magnetic_order": "none"}, "notes_on_the_results": {"notes": ["By the unsettled areas, the line of largest area, at 440 cm⁻¹ and of symmetry A1, has an efficiency of 24.7 × 10⁻⁹ per cm and steradian, and 61% of the area of all the transverse lines. Together, they have 40.5 in the same unit.", "No strongest line or area counts as a value, since the structure is unstable as calculated.", "An imaginary frequency means that in r²SCAN the crystal would distort along that vibration. Moving the atoms along the vibration at 73i cm⁻¹ would lower the space group to P3_221.", "Polar modes are given at their transverse frequencies, with only the Raman area that is scattered within about 15 cm⁻¹ of those. Their longitudinal and oblique waves scatter at other frequencies, up to 1269 cm⁻¹, and are left out of the lines, the total and the shares.", "An imaginary mode, B1 at 73i cm⁻¹, isn't Raman-active, and so isn't among the lines.", "The remaining notes are on the crystal's structure and ground state.", "The crystal lies 10 meV per atom above another structure of this formula, a measured one (COD 9005017) in space group P3_221."]}, "run_times": {"this_property": ["r²SCAN DFPT Γ-point phonons, permittivity and Born charges with their ground state (9 atoms, 100 k-points, 100-point k-mesh for the density and further k-points of its own for the field's response): 21 s on 4 vCPUs (Intel Xeon 6975P-C).", "r²SCAN DFPT Raman tensors and χ⁽²⁾ with their ground state (9 atoms, 3×3×3 k-mesh, 4×4×4 k-mesh for the density and further k-points of its own for the field's response): 10 s on 16 vCPUs (AMD EPYC).", "Together these used 4.1 vCPU-minutes."]}}